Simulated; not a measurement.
{"formula": "PbS", "space_group": "Fm-3m", "property": "a dopant's or impurity's charge states, levels and formation energy", "of": {"defect": "Si on Pb's site"}, "series": ["Guests on Pb's site in PbS (Fm-3m)", "Si on Pb's site in different crystals"], "results": {"r²SCAN+rVV10": {"method": {"name": "r²SCAN+rVV10 supercell at one k-point, searched from several starting structures in PBEsol, corrected for its size, and set against HSE06's band edges, with the energies of the states that are stable or nearly so from a larger supercell of 128 atoms at four k-points", "program": "VASP 6.6.1 for the supercells and the alignment of the band edges, and our DFT code for the host's permittivities, gap in HSE06 and competing phases, with our own scripts for the search, the relaxations and the size correction", "known_error": "As it's run here, against 16 measured levels of s and p elements on a site (12 in Si or Ge), this method was 0.09 eV off on average, or 7% of the gap (34% at worst), where guessing mid-gap is 31% off. That passed our mark. It gave no value for 2 more. For impurities of all sorts it missed our pass mark in Ge, since it lacked over a fifth of the levels and it often mistook the change from one guest to another: 29 levels were 24% of the gap off on average, and mostly too high. The tests of the method as it's run here weren't blind: the calculation, and our rules for which values count, were refined after results on those cases had been seen, though nothing was fitted to them. Formation energies were checked only for 8 interstitial 3d metals in Si, and were 0.43 eV (16%) from measured ones on average, and mostly too low.", "formation_energies": "They are VASP's, all lowered by 0.01 eV, which is our DFT code's difference from it on single points at a charge of +2, each with its own elements. That is because VASP's PAW files here are lighter."}, "values": {"host_band_gap_in_HSE06_eV": 0.8, "stable_charges": [2, 1, 0], "transition_levels": [{"charges": "+2/+1", "rests_on": "a hydrogen-like model with r²SCAN's band mass", "above_valence_band_eV": 0.8, "below_conduction_band_eV": 0.0, "kind": "shallow donor"}, {"charges": "+1/0", "rests_on": "a hydrogen-like model with r²SCAN's band mass", "above_valence_band_eV": 0.8, "below_conduction_band_eV": 0.0, "kind": "shallow donor"}], "formation_energy_with_fermi_level_at_valence_band_top_eV": {"+2": 0.03, "+1": 0.83, "0": 1.63}, "formation_energy_with_fermi_level_in_mid_gap_eV": 0.83, "growth_for_these_energies": {"favours_the_defect": "most", "chemical_potentials_from_elements_at_0_K_eV": {"Si": 0.0, "Pb": -0.06}, "in_equilibrium_with": ["elemental Si", "solid Pb₂SiS₄ from the Materials Project"]}}, "bader_charges": {"method": "Bader's partition of r²SCAN+rVV10's density in our DFT code, on VASP's structures and spins, in units of e. They are usually much smaller than formal charges.", "by_the_cell's_charge": {"+2": {"guest": 2.67, "atom_that_it_replaces": 1.06, "nearest_neighbours": [{"element": "S", "count": 4, "mean_charge": -1.25, "in_the_perfect_crystal": -1.06}]}}}, "second_code": {"method": "Our DFT code repeated the stable states in r²SCAN+rVV10 as single points on VASP's structures and spins, with its own PAW files and its own energies of the elements. It then searched each for a lower electronic state, with the spin free and the atoms held. The structures, the band edges, any change in a larger supercell and any hydrogen-like estimate are taken from the first calculation, so those aren't checked.", "formation_energy_from_the_elements_in_mid_gap": {"VASP_eV": 0.9, "dft_eV": 0.89, "difference_as_percent": -1.3}, "search_by_charge": {"+2": "It found no state more than 0.05 eV lower."}}}, "HSE06": {"method": {"name": "HSE06 supercell at one k-point, with the atoms relaxed from where r²SCAN+rVV10 left them after a search in PBEsol, and corrected for its size, with r²SCAN+rVV10's changes of energy in a larger supercell of 128 atoms at four k-points", "program": "Our DFT code, after the semilocal runs in VASP 6.6.1, with our own scripts for the search, the relaxations and the size correction", "known_error": "As it's run here, against 18 measured levels of s and p elements on a site (13 in Si or Ge), this method was 0.08 eV off on average, or 9% of the gap (36% at worst), and mostly too high, where guessing mid-gap is 32% off. That passed our mark. For impurities of all sorts it missed our pass mark in Ge, since it lacked over a fifth of the levels and it often mistook the change from one guest to another: 30 levels were 24% of the gap off on average, and mostly too high. The tests of the method as it's run here weren't blind: the calculation, and our rules for which values count, were refined after results on those cases had been seen, though nothing was fitted to them."}, "values": {"host_band_gap_eV": 0.8, "stable_charges": [2, 1, 0], "transition_levels": [{"charges": "+2/+1", "rests_on": "a hydrogen-like model with r²SCAN's band mass", "above_valence_band_eV": 0.8, "below_conduction_band_eV": 0.0, "kind": "shallow donor"}, {"charges": "+1/0", "rests_on": "a hydrogen-like model with r²SCAN's band mass", "above_valence_band_eV": 0.8, "below_conduction_band_eV": 0.0, "kind": "shallow donor"}]}}, "DD-RSH-CAM": {"method": {"name": "DD-RSH-CAM supercell at one k-point, with the atoms relaxed from where r²SCAN+rVV10 left them after a search in PBEsol, and corrected for its size, with r²SCAN+rVV10's changes of energy in a larger supercell of 128 atoms at four k-points", "program": "Our DFT code, after the semilocal runs in VASP 6.6.1, with our own scripts for the search, the relaxations and the size correction", "known_error": "As it's run here, against 16 measured levels of s and p elements on a site (13 in Si or Ge), this method was 0.10 eV off on average, or 10% of the gap (42% at worst), and mostly too high, where guessing mid-gap is 31% off. That passed our mark. It gave no value for 2 more. For impurities of all sorts it missed our pass mark in Ge, since it lacked over a fifth of the levels and it often mistook the change from one guest to another: 30 levels were 23% of the gap off on average, and mostly too high. The tests of the method as it's run here weren't blind: the calculation, and our rules for which values count, were refined after results on those cases had been seen, though nothing was fitted to them."}, "values": {"host_band_gap_eV": 0.59, "stable_charges": [2, 1, 0], "transition_levels": [{"charges": "+2/+1", "rests_on": "a hydrogen-like model with r²SCAN's band mass", "above_valence_band_eV": 0.59, "below_conduction_band_eV": 0.0, "kind": "shallow donor"}, {"charges": "+1/0", "rests_on": "a hydrogen-like model with r²SCAN's band mass", "above_valence_band_eV": 0.59, "below_conduction_band_eV": 0.0, "kind": "shallow donor"}]}}}, "agreement": "The functionals r²SCAN+rVV10, HSE06 and DD-RSH-CAM agree that this defect can turn positive (a donor level), and that it is stable at a charge of +2, +1 and 0. A level counts here however deep it is, and needn't dope the crystal. Of the levels that can be compared, (+2/+1) differs most: r²SCAN+rVV10, HSE06 and DD-RSH-CAM make it shallow by the same hydrogen-like model, and differ by under 1% of the gap. These results aren't independent: the hybrids start from r²SCAN+rVV10's structures and spins, or from each other's, and try no other charge, and r²SCAN+rVV10 takes HSE06's band edges.", "formation_energy_from_the_elements_in_mid_gap": {"about": "The guest comes from its element at 0 K, and any atom that it replaces returns to its own, so no compound limits their chemical potentials. The Fermi level is in the middle of HSE06's gap, and each method has its own lowest charge there. The elements have r²SCAN's structures and magnetic orders in each method, but for weak moments and moves worth under 0.05 eV, and any change that r²SCAN found in a larger supercell is added in each. Unless it's noted otherwise, the r²SCAN and rev-vdW-DF2 values are VASP's, shifted by our DFT code's difference from it on single points in r²SCAN. The HSE06 value comes from the same code and supercells as its levels, with no dispersion forces. The rev-vdW-DF2 value comes from single points in VASP on r²SCAN's structures and spins, at each charge within 0.5 eV of the lowest in r²SCAN. HSE06's and rev-vdW-DF2's formation energies haven't been checked against measurements.", "r²SCAN+rVV10": {"program": "VASP, shifted towards our DFT code", "charge": 2, "energy_eV": 0.89}, "HSE06": {"program": "our DFT code", "charge": 2, "energy_eV": 0.49, "by_charge_with_fermi_level_at_valence_band_top_eV": {"+2": -0.31}}, "rev-vdW-DF2": {"program": "VASP, shifted towards our DFT code", "charge": 2, "energy_eV": 1.01}, "agreement": {"on_the_sign": "they agree", "spread_eV": 0.52, "spread_as_percent_of_the_mean_size": 65}}, "explaining_quantities": {"about": "These are for the first supercell, and the charges that came out stable, except those whose energy is only an estimate. Each functional relaxes from the last one's structure, and stops once it's predicted to gain under 8 meV more (16 in r²SCAN, after its first step), so distances may be a few hundredths of an Å off its own minimum, or still the last one's. One k-point can split bonds that should be equal, by as much as 6% for a soft centre in a narrow gap, and so a splitting of that size doesn't show a real distortion. A guest's move off its site may be false too. Orbitals are Kohn–Sham ones at the supercell's one k-point, which misses the band edges, and count from that functional's own valence-band top with no correction for the cell's charge, so they aren't transition levels. The nearest atoms needn't all be bonded.", "host_band_edges_on_r²SCAN+rVV10's_structure_with_the_mean_potentials_aligned": {"r²SCAN+rVV10": {"valence_band_top_eV": 0.0, "conduction_band_bottom_eV": 0.6}, "HSE06": {"valence_band_top_eV": -0.15, "conduction_band_bottom_eV": 0.66}}, "host_static_permittivity_in_r²SCAN_principal_values": [217.1, 217.1, 217.1], "r²SCAN+rVV10": {"moments_and_shares": "within VASP's atomic spheres", "nearest_atoms_of_the_replaced_atom_Å": {"S": [2.97, 2.97, 2.97, 2.97, 2.97, 2.97]}, "by_charge": {"+2": {"nearest_atoms_Å": {"S": [2.13, 2.13, 2.17, 2.17, 3.85], "Pb": [3.68]}, "guest_off_its_site_Å": 0.81, "largest_move_of_a_host_atom_Å": 1.08, "the_cell's_moment_μB": 0, "highest_filled_orbital": {"eV": -0.5, "percent_on_the_guest": 0}, "lowest_empty_orbital": {"eV": 0.7, "percent_on_the_guest": 4}}}}, "HSE06": {"moments_and_shares": "Hirshfeld's and Voronoi's, in our DFT code", "nearest_atoms_of_the_replaced_atom_Å": {"S": [2.97, 2.97, 2.97, 2.97, 2.97, 2.97]}, "by_charge": {"+2": {"nearest_atoms_Å": {"S": [2.13, 2.13, 2.16, 2.16, 3.87], "Pb": [3.67]}, "guest_off_its_site_Å": 0.81, "largest_move_of_a_host_atom_Å": 1.08, "the_cell's_moment_μB": 0, "highest_filled_orbital": {"eV": -0.55, "percent_on_the_guest": 0}, "lowest_empty_orbital": {"eV": 1.03, "percent_on_the_guest": 2}}}}, "DD-RSH-CAM": {"moments_and_shares": "Hirshfeld's and Voronoi's, in our DFT code", "nearest_atoms_of_the_replaced_atom_Å": {"S": [2.97, 2.97, 2.97, 2.97, 2.97, 2.97]}, "by_charge": {"+2": {"nearest_atoms_Å": {"S": [2.12, 2.12, 2.16, 2.16, 3.87], "Pb": [3.67]}, "guest_off_its_site_Å": 0.81, "largest_move_of_a_host_atom_Å": 1.09, "the_cell's_moment_μB": 0, "highest_filled_orbital": {"eV": -0.59, "percent_on_the_guest": 0}, "lowest_empty_orbital": {"eV": 0.83, "percent_on_the_guest": 2}}}}}, "structure": {"host": {"relaxed_in": "r²SCAN+rVV10", "relaxed_by": "our DFT code", "cell": {"a": 5.942}, "sites": [["Pb", "4a", 0, 0, 0], ["S", "4b", 0.5, 0.5, 0.5]], "starting_structure": "a measured one from the Crystallography Open Database"}, "defect_in_r²SCAN+rVV10": {"supercell_vectors_Å": [[8.913, 0.0, -8.913], [0.0, 8.913, -8.913], [8.913, 8.913, 0.0]], "the_16_nearest_atoms_from_the_guest_by_charge_Å": {"+2": [["S", -0.66, 1.91, -0.67], ["S", -0.67, -1.9, -0.67], ["S", 2.13, -0.01, -0.42], ["S", -0.42, -0.01, 2.13], ["Pb", 2.6, 0.0, 2.6], ["S", -3.81, -0.01, -0.56], ["S", -0.56, -0.01, -3.81], ["Pb", -0.52, 2.99, 2.44], ["Pb", 2.44, 2.99, -0.52], ["Pb", -0.51, -3.0, 2.45], ["Pb", 2.45, -3.0, -0.51], ["Pb", -3.55, 0.0, 2.42], ["Pb", 2.43, 0.0, -3.55], ["S", 2.39, 2.96, 2.39], ["S", 2.39, -2.98, 2.39], ["Pb", -3.57, -2.85, -0.53]]}}}, "notes": {"on all the methods": ["Charges from +2 to −2 were calculated, in a supercell of 54 atoms whose images lie 12.6 Å apart. There, at one mean-value k-point, away from Γ, VASP relaxed 58 defect structures with PBEsol, and then, with r²SCAN+rVV10, the best at each charge that the defect held. A relaxation stops, often at its first step in the second functional, once it is predicted to gain under 4 meV more in the first or 8 meV in the second (16 after its first step), and that gain is counted. One that runs out of steps may have up to 50 meV left. The size correction (after Kumagai and Oba) uses a static permittivity of over 200. Of the structures in PBEsol, 36 began from random distortions, at charges of +2, +1 and 0, and four of these came to no usable end. Where PBEsol left other forms near the best there, the lowest few were relaxed in r²SCAN+rVV10 too. Last, four in PBEsol began from the best structure of a nearby charge. That stage, with its finds carried to nearby charges, lowered the first supercell's own state by 0.82 eV at +2.", "An electron that might trap itself beside it wasn't sought.", "Only the nearest neighbours are listed, so longer bonds may be left out.", "Every value leaves out spin–orbit coupling, which in r²SCAN+rVV10 narrows the host's gap by 0.48 eV (82%).", "The host was relaxed with its symmetry kept. On a coarser k-mesh that both codes took, VASP's gap with the supercell's PAW files differs from our DFT code's in HSE06 by +0.011 eV (+1.4%), and in DD-RSH-CAM by +0.051 eV (+8.7%). The conduction-band bottom is set by our DFT code's gap, so depths below it from VASP's cells would change by as much against VASP's own.", "DD-RSH-CAM's share of exact exchange comes from the electronic permittivity in r²SCAN, and wasn't made self-consistent. Fitted to the screening in the random-phase approximation on r²SCAN's bands, its inverse range is 1.22 Å⁻¹.", "Spin–orbit coupling closes the host's gap in r²SCAN, or nearly does, and may invert its bands, so that gap's change may understate how far the edges move.", "The search can still miss a lower structure. In 91 settled defects of a random sample, twelve further random starting structures at each charge that they held lowered the least energy at some Fermi level by over 0.1 eV in 11, in r²SCAN's first supercell. The median of those falls was 0.4 eV (17% of the gap), and the largest 1.9 eV. Counting unstable charges too, 27 of 424 states fell by over 0.1 eV. This record's values include no such further random structures.", "To scale any error here, 0.1 eV is 12% of this crystal's gap in HSE06. The tests and other runs of ours that the methods' notes cite mostly used earlier builds of the programs."], "on r²SCAN+rVV10": ["Aligned by the mean electrostatic potential, HSE06's valence-band top lies 0.15 eV below r²SCAN+rVV10's, and its conduction-band bottom 0.06 eV above r²SCAN+rVV10's, whose gap is 0.60 eV with the supercell's settings. Unless it is said below, a deep level stays put while those edges move, so its depth changes by that edge's shift.", "With r²SCAN+rVV10, VASP also relaxed the states that are stable or nearly so in a larger supercell, of 128 atoms whose images lie 16.8 Å apart, and corrected them likewise. That changed their energies by +0.24 eV at +2, +0.23 eV at +1 and +0.22 eV at 0. In that cell they and the perfect crystal were last relaxed with four k-points in place of one, which by itself changed their energies by up to 0.06 eV. The results include those changes, while the structures are the first cell's. Any other charge takes the change of the nearest one that was repeated. Counting from the valence-band top, the first cell alone gave (+2/+1) shallow, under 0.01 eV from the conduction-band bottom by a hydrogen-like model; (+1/0) shallow, under 0.01 eV from the conduction-band bottom by a hydrogen-like model. A still larger cell might move the formation energy by up to as much again, either way.", "The level (+2/+1) is shallow: no deeper state of its electron was found by a search that began in PBEsol, and a hydrogen-like model with a calculated band mass of 0.19 free-electron masses binds it by under 0.01 eV. The level (+1/0) is shallow: no deeper state of its electron was found by a search that began in PBEsol, and a hydrogen-like model with a calculated band mass of 0.19 free-electron masses binds it by under 0.01 eV.", "At a charge of +2, it has 4 S at 2.13 to 2.17 Å, where Pb had 6 S at 2.97 Å (of which 2 S are now 3.85 Å away), and lies 0.8 Å off the site, and 2 S atoms have moved 1.1 Å towards the defect's site.", "At a charge of 0 it or the atoms near it can rearrange, but the best such structure that was found misses being stable by 0.03 eV where it comes nearest: it has 3 S at 2.34 Å, where Pb had 6 S at 2.97 Å (of which 3 S are now 3.40 to 3.43 Å away), and lies 0.4 Å off the site.", "The chemical potentials rest on energies at 0 K in r²SCAN+rVV10, by our DFT code, of the elements, the host and any competing phases, each relaxed within its symmetry and searched for lower magnetic states in small cells. Those phases were picked from lists of known and predicted crystals by earlier calculations and learned potentials' estimates, so one may have been missed. Unmeasured cells that seem to be only the host with a little of the guest weren't counted."], "on HSE06": ["Our DFT code then relaxed the perfect cell and three of the defect's structures in HSE06, on the same lattice but without dispersion forces. The perfect cell's atoms hardly moved. The valence-band top is the perfect cell's highest level, moved by HSE06's step from its k-point to the true top, and the gap of 0.8 eV is HSE06's by our DFT code.", "At each structure's end our DFT code searched for a lower electronic state, with the net spin free. The atoms were held in that search, so it can miss a state that is lower only once they have moved. For the states that count it found none more than 0.03 eV lower.", "With r²SCAN+rVV10, VASP also relaxed the states that are stable or nearly so in a larger supercell, of 128 atoms whose images lie 16.8 Å apart, and corrected them likewise. That changed their energies by +0.24 eV at +2, +0.23 eV at +1 and +0.22 eV at 0. In that cell they and the perfect crystal were last relaxed with four k-points in place of one, which by itself changed their energies by up to 0.06 eV. HSE06 wasn't run in that cell, and its energies at those charges are given the same changes. Any other charge takes the change of the nearest one that was repeated.", "As the Fermi level rises through the gap, the defect's charge goes from +2 to +1, then 0. (+2/+1) is shallow: no deeper state of its electron was found, and a hydrogen-like model with a calculated band mass of 0.19 free-electron masses binds it by under 0.01 eV. (+1/0) is shallow: no deeper state of its electron was found, and a hydrogen-like model with a calculated band mass of 0.19 free-electron masses binds it by under 0.01 eV. No negative state was found to be stable in the gap.", "Counting from the valence-band top, the study from r²SCAN+rVV10's energies, in the same gap, has (+2/+1) shallow, under 0.01 eV from the conduction-band bottom by a hydrogen-like model; (+1/0) shallow, under 0.01 eV from the conduction-band bottom by a hydrogen-like model.", "At a charge of +2, it has 4 S at 2.13 to 2.16 Å, where Pb had 6 S at 2.97 Å (of which 2 S are now 3.88 Å away), and lies 0.8 Å off the site, and 2 S atoms have moved 1.1 Å towards the defect's site.", "At a charge of 0 it can rearrange, but the best such structure that was found misses being stable by 0.16 eV where it comes nearest: it has 3 S at 2.33 Å, where Pb had 6 S at 2.97 Å (of which 3 S are now 3.45 Å away), and lies 0.4 Å off the site.", "The defect's own relaxation in HSE06 gained 0.02 eV at +2, 0.02 eV at +1 and 0.01 eV at 0.", "A shallow level's depth isn't the hybrid's own, since the model takes the mass and permittivity that the study in r²SCAN used."], "on DD-RSH-CAM": ["Our DFT code then relaxed the perfect cell and three of the defect's structures in DD-RSH-CAM, on the same lattice but without dispersion forces. The perfect cell's atoms hardly moved. The valence-band top is the perfect cell's highest level, moved by DD-RSH-CAM's step from its k-point to the true top, and the gap of 0.6 eV is DD-RSH-CAM's by our DFT code. DD-RSH-CAM's share of exact exchange falls from 100% at short range to 7% at long range, which is the inverse of the crystal's electronic permittivity, and is half way between at 0.4 Å.", "At each structure's end our DFT code searched for a lower electronic state, with the net spin free. The atoms were held in that search, so it can miss a state that is lower only once they have moved. For the states that count it found none more than 0.03 eV lower.", "With r²SCAN+rVV10, VASP also relaxed the states that are stable or nearly so in a larger supercell, of 128 atoms whose images lie 16.8 Å apart, and corrected them likewise. That changed their energies by +0.24 eV at +2, +0.23 eV at +1 and +0.22 eV at 0. In that cell they and the perfect crystal were last relaxed with four k-points in place of one, which by itself changed their energies by up to 0.06 eV. DD-RSH-CAM wasn't run in that cell, and its energies at those charges are given the same changes. Any other charge takes the change of the nearest one that was repeated.", "As the Fermi level rises through the gap, the defect's charge goes from +2 to +1, then 0. (+2/+1) is shallow: no deeper state of its electron was found, and a hydrogen-like model with a calculated band mass of 0.19 free-electron masses binds it by under 0.01 eV. (+1/0) is shallow: no deeper state of its electron was found, and a hydrogen-like model with a calculated band mass of 0.19 free-electron masses binds it by under 0.01 eV. No negative state was found to be stable in the gap.", "Counting from the valence-band top, the study from r²SCAN+rVV10's energies, in HSE06's gap of 0.8 eV, has (+2/+1) shallow, under 0.01 eV from the conduction-band bottom by a hydrogen-like model; (+1/0) shallow, under 0.01 eV from the conduction-band bottom by a hydrogen-like model.", "At a charge of +2, it has 4 S at 2.12 to 2.16 Å, where Pb had 6 S at 2.97 Å (of which 2 S are now 3.87 Å away), and lies 0.8 Å off the site, and 2 S atoms have moved 1.1 Å towards the defect's site.", "At a charge of 0 it can rearrange, but the best such structure that was found misses being stable by 0.30 eV where it comes nearest: it has 3 S at 2.33 Å, where Pb had 6 S at 2.97 Å (of which 3 S are now 3.43 to 3.45 Å away), and lies 0.4 Å off the site.", "The defect's own relaxation in DD-RSH-CAM gained 0.01 eV at +2, 0.01 eV at +1 and 0.01 eV at 0.", "A shallow level's depth isn't the hybrid's own, since the model takes the mass and permittivity that the study in r²SCAN used."]}, "run_times": ["HSE06 single point, with a search for lower states, in our DFT code (54 atoms): 236 s on 8 vCPUs (AMD EPYC).", "HSE06 relaxation, with a search for lower states, in our DFT code, 4 runs (54 atoms): 85 to 356 s each on 8 vCPUs (AMD EPYC).", "HSE06 band edges of the host in our DFT code (2 atoms): 5 s on 16 vCPUs (AMD EPYC).", "DD-RSH-CAM single point, with a search for lower states, in our DFT code (54 atoms): 211 s on 8 vCPUs (AMD EPYC).", "DD-RSH-CAM relaxation, with a search for lower states, in our DFT code, 4 runs (54 atoms): 161 to 503 s each on 8 vCPUs (AMD EPYC).", "DD-RSH-CAM band edges of the host in our DFT code (2 atoms): 6 s on 16 vCPUs (AMD EPYC).", "HSE06 single point of a reference in our DFT code, 2 runs (1 to 2 atoms): 7 to 15 s each on 8 vCPUs (AMD EPYC).", "r²SCAN+rVV10 single point, with a search for lower states, in our DFT code, 2 runs (54 atoms): 29 to 34 s each on 8 vCPUs (AMD EPYC).", "r²SCAN+rVV10 single point of a reference in our DFT code, 2 runs (1 to 2 atoms): 2 to 7 s each on 8 vCPUs (AMD EPYC, Intel Xeon)."]}